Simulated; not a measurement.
{"formula": "Y6SbSe5", "space_group": "C2/m", "property": "relaxed structure and formation energy", "method": {"name": "r²SCAN+rVV10", "program": "dft"}, "notes": ["A learned potential took the relaxation's first steps, and DFT finished it. No distortion of lower symmetry was looked for, except any that an order of spins or orbitals brings, so the crystal may be unstable against one.", "The values with spin–orbit coupling rest on a further run, with no atom moved. All the others leave it out.", "The hull is built from a list of measured and predicted phases of these elements, in the same method. Most of those were relaxed by a learned potential and then loosely by DFT, which in a few left the potential's cell as it was.", "In our tests the cohesive energies of 22 transition metals missed by 0.4 eV per atom on average, and a compound carries its elements' errors in proportion.", "The states at the Fermi level are averaged over about 0.1 eV.", "A label such as Y1 counts that element's sites, in the structure's order.", "The formation energy is relative to hcp Y (ferromagnetic in r²SCAN+rVV10, unlike the real metal; the moments lower that metal by about 40 meV per Y atom), rhombohedral Sb and trigonal Se.", "Our list of phases has no other structure of this formula, so none was compared."], "structure": {"cell": {"a": 7.124, "b": 12.336, "c": 7.135, "beta": 109.5}, "sites": [["Y", "4i", 0.2551, 0, 0.7417], ["Y", "8j", 0.2424, 0.3297, 0.7381], ["Sb", "2a", 0, 0, 0], ["Se", "2d", 0, 0.5, 0.5], ["Se", "4g", 0, 0.3324, 0], ["Se", "4h", 0, 0.1631, 0.5]], "relaxed_in": "r²SCAN+rVV10", "before_relaxation": {"source": "a calculated one from the Alexandria database", "space_group": "C2/m", "cell": {"a": 7.157, "b": 12.413, "c": 7.194, "beta": 109.38}, "sites": [["Y", "4i", 0.2562, 0, 0.7428], ["Y", "8j", 0.2416, 0.3298, 0.7383], ["Sb", "2a", 0, 0, 0], ["Se", "2d", 0, 0.5, 0.5], ["Se", "4g", 0, 0.3322, 0], ["Se", "4h", 0, 0.1625, 0.5]]}}, "values": {"formation_energy_eV_per_atom": -1.935, "energy_above_hull_meV_per_atom": 5, "cohesive_energy_eV_per_atom": 5.47, "band_gap_eV": 0.0, "states_at_fermi_level_per_eV_per_atom": 0.43, "unenhanced_sommerfeld_coefficient_mJ_per_K2_per_mol_of_atoms": 1.02, "density_g_per_cm3": 5.9, "volume_Å3_per_atom": 24.63, "magnetic_order": "none", "formation_energy_with_spin_orbit_eV_per_atom": -1.934, "band_gap_with_spin_orbit_eV": 0.0, "states_at_fermi_level_with_spin_orbit_per_eV_per_atom": 0.43, "dimensions_of_bonding": 3, "is_polar": false, "nearest_neighbours_Å": {"Y–Se": 2.83, "Y–Sb": 2.99}, "neighbours": {"Y1": "5 Se (1 at 2.83, 2 at 2.87 and 2 at 2.93 Å) and 1 Sb at 2.99 Å", "Y2": "5 Se at 2.85 to 2.94 Å and 1 Sb at 3.00 Å", "Sb": "6 Y (2 at 2.99 and 4 at 3.00 Å) [octahedron]", "Se1": "6 Y (2 at 2.83 and 4 at 2.89 Å)", "Se2": "6 Y (4 at 2.93 and 2 at 2.94 Å)", "Se3": "6 Y (2 at 2.85, 2 at 2.87 and 2 at 2.89 Å)"}, "shortest_distances_of_other_pairs_Å": {"Y–Y": 3.95}, "lowest_mixture_of_other_formulas": [{"formula": "YSe", "space_group": "Fm-3m", "share_of_atoms": 0.75, "formation_energy_eV_per_atom": -2.041, "structure_is_from": "the Materials Project"}, {"formula": "Y3Sb2Se", "space_group": "Immm", "share_of_atoms": 0.25, "formation_energy_eV_per_atom": -1.634, "structure_is_from": "OQMD"}], "energy_above_that_mixture_meV_per_atom": 5}, "notes_on_the_results": {"notes": ["Through its 5 Se, each Y shares edges with 8 Y, and corners with 9 Y (Y–Se–Y 93 to 180°). That count leaves out Sb.", "The relaxed crystal is itself among the listed phases, one from Alexandria.", "No lower state came from starting with parallel spins."], "on_the_method": {"known_error": "On compounds with a large volume per atom in our tests, it missed measured formation enthalpies by 0.06 eV per atom and volumes by 1.7% on average. Its competing phases and elements may have used any of our builds. Put on one zero, their energies agreed within 0.13 meV per atom in nine of ten, but about one magnetic run in fifty ended in another state."}}, "run_times": {"relaxation_and_ground_state": ["The learned potential PET-MAD, first guess at the structure, which DFT may not use (12 atoms): 14 s on 4 vCPUs (AMD EPYC).", "r²SCAN+rVV10 single point (12 atoms, 32 k-points, spin-polarised): 29 s on 4 vCPUs (Intel Xeon).", "r²SCAN+rVV10 single point, 4 runs (12 atoms): from 8 s (5×5×5 k-mesh, light settings) to 14 s (288 k-points) on 16 vCPUs (AMD EPYC), summing to 39 s.", "r²SCAN+rVV10 relaxation, 2 runs (12 atoms): 17 s (135 k-points, 6 steps) and 23 s (288 k-points, 5 steps) on 16 vCPUs (AMD EPYC).", "r²SCAN+rVV10 single point with band energies (12 atoms, 180 k-points, bands at 241 k-points): 17 s on 16 vCPUs (AMD EPYC).", "r²SCAN+rVV10 single point with density of states (12 atoms, 4×4×4 k-mesh, 8×8×8 k-mesh for the density of states): 13 s on 16 vCPUs (AMD EPYC).", "r²SCAN+rVV10+SOC single point with density of states (12 atoms, 4×4×4 k-mesh, 8×8×8 k-mesh for the density of states): 48 s on 16 vCPUs (AMD EPYC).", "Together these used 45 vCPU-minutes."]}}